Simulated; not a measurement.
{"property": "migration barrier of a dopant or an impurity", "host": "ZrO2", "host_structure": "monoclinic", "guest": "Mg", "defect": "interstitial Mg", "charge": 2, "unpaired_electrons": 0, "choice_of_charge": "Only this charge was tried. It needn't be the stable one at a given Fermi level.", "definition": "The highest point of the lowest path that was found on which the guest can travel without end in at least one direction, counted from the defect's lowest form (a form is a relaxed local minimum), at a fixed charge and spin. As for diffusion in equilibrium, the path needn't pass through that form, though a guest that starts there has to get out of it first. The guest may take a host atom's site while that atom stays beside it (within 3.3 Å for the lowest form, unless the path has a lower one, and about 4.7 Å on the way, or 0.3 Å more in the larger cell). It leaves out the energy to form the defect, and any trapping at others.", "method": "Plane-wave PAW DFT in our DFT code, on the host's r²SCAN lattice, with the supercell fixed and all atoms free. Forms were relaxed from many starts and joined by climbing-image elastic bands, in r²SCAN at 420 eV, in 96 sites with one mean-value k-point. The search then went on from its low forms and hops in 240 sites with the Γ point. In all it took 131 relaxations and 105 bands in r²SCAN. r²SCAN's barrier is from single points on the deciding structures, at 520 eV with one mean-value k-point. HSE06's adds to each of those the change from r²SCAN to HSE06 in the 96-site cell, where both relaxed the forms and the bands. HSE06 had no search of its own. The barrier has no spin polarisation. Single points at 420 eV, with the searches' k-points, then tested the lowest form and the highest saddle against r²SCAN's triplet and, if that lay under 2.5 eV above, against a start with opposite spins. Warnings about magnetism can come from those. A charged cell has a uniform background, and no correction, which would nearly cancel in a barrier. There is no zero-point, thermal, spin–orbit or added dispersion term.", "known_errors": "Against measured barriers of interstitials, r²SCAN missed 13 in covalent semiconductors, mostly silicon, by 0.11 eV on average (at worst 0.75 too low); 5 of H, Li and He in TiO₂, SnO₂ and In₂O₃ by 0.42 eV on average (at worst 1.15 too low); and 10 loosely measured ones, most in nitrides, by 0.43 eV on average (at worst 1.15 too low). HSE06 did about as well. None was of a halogen or in HfO₂, ZrO₂ or Al₂O₃, and a measured barrier can include trapping or be along a harder direction. The search can miss a lower form or path. A second one, with other random starts and twice the effort, moved 3 of 97 barriers by over 0.1 eV. VASP, on the same structures, came within 0.02 eV of 18 r²SCAN barriers of closed-shell defects in hosts with a gap, on average, and 0.11 at worst.", "migration_barrier_eV": {"r2SCAN": 2.53, "HSE06": 2.4}, "r2SCAN_barrier_is_for_travel": "in all three dimensions, to within about 0.05 eV", "directions": {"about": "These are r²SCAN's as relaxed, and those by extent count from form A. Directions and planes are in the conventional cell, and stand for their equivalents, which together may span more dimensions than one path does. All but the lowest had a lighter search, and so are upper bounds.", "r2SCAN_barriers_by_extent_of_travel_eV": {"along [1 0 1]": 2.54, "in all three dimensions": 2.57}}, "path": {"about": "Structures and energies here are r²SCAN's as relaxed, before the final single points, and energies count from form A. A letter stands for all of a form's copies by symmetry, and a hop may be taken either way. Up to five of the lowest forms are listed, with those on the path. Other atoms than those named may lie well off their sites.", "forms": {"A": {"r2SCAN_energy_eV": 0.0, "is": "Mg between the sites. Nearest to the guest are 5 O at 1.90 to 2.09 Å."}, "B": {"r2SCAN_energy_eV": 1.31, "is": "Mg 0.9 Å from a site of Zr, with a displaced Zr atom 2.6 Å from it. Nearest to the guest are 4 O at 1.88 to 2.07 Å."}, "C": {"r2SCAN_energy_eV": 1.95, "is": "Mg between the sites. Nearest to the guest are 5 O at 1.91 to 2.10 Å."}, "D": {"r2SCAN_energy_eV": 2.0, "is": "Mg between the sites, with a displaced Zr atom 2.8 Å from it. Nearest to the guest are 5 O at 1.87 to 2.05 Å."}, "E": {"r2SCAN_energy_eV": 2.0, "is": "Mg between the sites. Nearest to the guest are 5 O at 1.92 to 2.22 Å."}}, "hops": [{"hop": 1, "between": ["A", "B"], "largest_moves": "Mg by 2.8 Å and Zr by 1.8 Å", "r2SCAN_energies_along_it_eV": [0.0, 0.24, 0.55, 1.62, 2.54, 2.25, 1.74, 1.44, 1.31], "is_the_highest": true}, {"hop": 2, "between": ["B", "E"], "largest_moves": "Mg by 2.4 Å", "r2SCAN_energies_along_it_eV": [1.31, 1.43, 1.82, 2.07, 2.01, 2.01, 2.03, 2.0]}, {"hop": 3, "between": ["E", "A"], "largest_moves": "Zr by 1.4 Å and Mg by 1.4 Å", "r2SCAN_energies_along_it_eV": [2.0, 2.21, 1.91, 1.0, 0.57, 0.33, 0.13, 0.0]}, {"hop": 4, "between": ["A", "A"], "largest_moves": "Mg by 0.8 Å", "r2SCAN_energies_along_it_eV": [0.0, 0.07, 0.08, 0.04, 0.0]}], "a_sequence_of_hops_that_repeats": [1, 2, 3, 4], "at_the_highest_saddle": "Nearest to the guest are 4 O at 1.85 to 2.03 Å."}, "r2SCAN_as_relaxed_by_sites_in_the_supercell_eV": {"96": 2.53, "240": 2.54, "96, for the larger cell's form and saddle": 2.53}, "structures": {"about": "The cells are the host's r²SCAN ones. The atoms are those within 4.5 Å of the guest, in Å from it, as r²SCAN relaxed them. The saddle needn't lie beside the lowest form.", "space_group": "P2_1/c (14)", "conventional_cell_ang": [[5.154, 0.0, 0.0], [0.0, 5.226, 0.0], [-0.872, 0.0, 5.259]], "supercell_ang": [[-3.41, 10.451, -10.518], [3.41, 10.451, 10.518], [14.59, 0.0, 5.259]], "lowest_form": ["Mg 0.00 0.00 0.00", "O 0.88 -1.52 -0.72", "O 0.29 1.00 -1.62", "O 0.37 -0.63 1.86", "O -0.18 1.80 0.90", "O -1.85 -0.94 0.25", "Zr -1.60 0.50 1.91", "Zr 2.25 -0.03 -1.54", "O -2.54 1.51 0.08", "Zr -0.97 2.66 -0.97", "O 2.66 1.43 -0.02", "Zr -0.91 -2.70 -1.01", "Zr 1.63 -2.24 1.24", "O -1.54 -1.15 -2.36", "O 3.19 -1.08 0.20", "O -0.13 -3.28 0.92", "Zr -3.15 0.01 -1.40", "Zr 1.56 3.02 1.23", "O -2.01 1.56 -2.58", "Zr -0.45 0.41 -3.60", "O 1.32 -0.66 -3.35", "O 2.22 1.53 2.62", "O 0.79 3.66 -0.69", "O -0.63 1.12 3.61", "O -2.48 -1.11 2.92", "Zr 1.14 -0.01 3.84", "O 2.70 -1.15 2.85", "Zr 3.82 0.41 1.64", "Zr -3.59 -2.18 1.24", "O 3.14 1.54 -2.65", "O -3.04 1.62 2.76", "O -2.47 -3.72 0.01", "O 0.29 -4.16 -1.70"], "highest_saddle": ["Mg 0.00 0.00 0.00", "O 1.06 -1.40 -0.57", "O 1.36 1.27 0.43", "O -1.02 1.06 -1.24", "O -1.32 0.83 1.30", "Zr -0.36 2.65 0.09", "O -1.49 -1.75 -1.42", "O -1.86 -1.64 1.12", "Zr -2.70 -0.23 -0.37", "Zr 2.79 -0.22 -0.30", "O 1.87 0.63 -2.03", "Zr -0.31 -2.85 0.07", "O 0.46 -2.07 2.00", "Zr -0.78 -0.65 2.84", "O 0.95 0.50 3.05", "Zr 0.76 -0.35 -3.33", "Zr 2.15 1.99 2.32", "O 0.45 3.16 1.99", "O 3.32 -1.69 1.11", "O -3.73 1.35 0.41", "O -3.35 0.48 -2.24", "O 3.74 0.87 1.31", "O 0.91 3.98 -0.65", "Zr -2.16 2.00 -2.92", "O -1.46 3.57 -1.56", "O -0.63 0.96 -4.01", "O 1.37 -2.21 -3.27", "O 1.41 -3.95 0.42", "O -1.92 3.59 1.09", "Zr -2.98 1.98 2.31", "O 3.73 -1.73 -1.55", "O -1.86 0.94 3.96"]}, "warnings_in_any_run_including_those_set_aside": {"cutoff_below_recommended": "The cutoff of 420 eV is below the recommended 500 eV.", "changed_orbitals": "An atom's p, d or f electrons moved to other orbitals or atoms between two SCF runs.", "neb_end_point": "The last end point is at least 1.979 eV higher than another geometry on the same side of the energy maximum, so the barrier from this end point is underestimated.", "barrier_in_doubt": "The path is highest at an end point, so it has no barrier, to the accuracy of force_tolerance.", "lost_moment": "An atom or the cell lost its initial magnetic moment."}, "run_times": ["a first look at one charge, with several r²SCAN relaxations side by side, in our DFT code (97 atoms): 237 s on 16 vCPUs (AMD EPYC).", "a stretch of the search, which is many r²SCAN relaxations and elastic bands, in our DFT code, 3 runs (97 to 241 atoms): 3,924 to 5,590 s each on 16 vCPUs (AMD EPYC).", "r²SCAN single point, in our DFT code, 2 runs (97 atoms): 22 to 30 s each on 16 vCPUs (AMD EPYC).", "r²SCAN single point, at the higher cutoff and on the finer mesh, in our DFT code, 5 runs (241 atoms): 73 to 93 s each on 16 vCPUs (AMD EPYC).", "relaxations in r²SCAN and then in HSE06, in our DFT code (97 atoms): 99 s on 16 vCPUs (AMD EPYC).", "elastic bands in r²SCAN and then in HSE06, with their ends' relaxations, in our DFT code, 4 runs (97 atoms): 382 to 626 s each on 16 vCPUs (AMD EPYC).", "HSE06 single point, in our DFT code (97 atoms): 92 s on 16 vCPUs (AMD EPYC).", "r²SCAN single points that test a closed shell against spin-polarised states, in our DFT code, 3 runs (97 to 241 atoms): 63 to 206 s each on 16 vCPUs (AMD EPYC)."]}